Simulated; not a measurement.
{"formula": "NaTlSO4", "space_group": "P31c", "property": "phonon spectrum", "method": {"name": "harmonic phonons by finite displacements in r²SCAN", "program": "Our DFT code for the forces and phonopy 4.13 for the interpolation, with our own scripts for the force constants and sums", "known_error": "In our tests of r²SCAN, 11 of 136 crystals with a measured structure had an imaginary mode, and in 7 crystals whose lowest mode was at 20i to 73i cm⁻¹, VASP's lay within 9 cm⁻¹ of it."}, "notes": ["The force constants are from frozen waves at 4 distinct wavevectors, on a superlattice that is at least 10 Å across.", "The LO–TO splitting is from Born charges and ε∞ found by perturbation theory in our DFT code with r²SCAN.", "The optical frequencies at Γ are without the shift of the longitudinal modes.", "The zone's boundary is listed only where a wave doubles the cell.", "The dispersion's lines are in the reciprocal axes of the conventional cell, and run from Γ up to the wave that doubles the primitive cell. A point with * is interpolated, which is least sure for the lowest branches, and can make a real mode imaginary. At ζ = 0 the longitudinal modes have their shift for that direction.", "A negative frequency is an imaginary one.", "The vibrations are calculated without spin–orbit coupling, which can shift them with such heavy atoms.", "The remaining notes are on the crystal's structure and ground state.", "The gap in r²SCAN is typically 20 to 30% too narrow, by our tests.", "With spin–orbit coupling a gap in r²SCAN is usually too narrow, so it needn't be nearer the real one than the gap without."], "caution": "Some of these results are doubtful; see the notes after them.", "structure": {"cell": {"a": 5.42, "c": 9.541}, "sites": [["Na", "2b", "1/3", "2/3", 0], ["Tl", "2a", 0, 0, 0.2212], ["S", "2b", "1/3", "2/3", 0.3866], ["O", "2b", "1/3", "2/3", 0.2309], ["O", "6c", 0.0979, 0.3895, 0.4373]], "relaxed_in": "r²SCAN", "starting_structure": "a calculated one, made by putting other elements into a structure from the Materials Project or the Crystallography Open Database and relaxing it with the learned potential PET-OMat"}, "values": {"has_imaginary_modes": true, "most_imaginary_frequency_cm-1": -13, "most_imaginary_at": "M", "highest_frequency_cm-1": 1160, "optical_frequencies_at_gamma_cm-1": [32, 32, 40, 40, 56, 62, 67, 67, 71, 71, 88, 88, 117, 161, 190, 217, 217, 217, 217, 236, 242, 440, 440, 444, 444, 604, 604, 605, 605, 607, 618, 983, 983, 1088, 1088, 1091, 1093, 1093, 1135], "highest_longitudinal_frequency_at_gamma_cm-1": 1160, "frequencies_at_zone_boundary_cm-1": {"M": [-13, 15, 29, 34, 42, 42, 50, 54, 56, 62, 66, 69, 82, 84, 97, 100, 144, 152, 219, 221, 231, 232, 254, 256, 441, 442, 445, 451, 604, 605, 607, 608, 612, 614, 983, 983, 1091, 1092, 1099, 1109, 1117, 1158], "L": [15, 15, 31, 31, 39, 39, 51, 51, 56, 56, 64, 64, 84, 84, 92, 92, 155, 155, 220, 220, 231, 231, 255, 255, 442, 442, 448, 448, 605, 605, 608, 608, 612, 612, 983, 983, 1091, 1091, 1103, 1103, 1137, 1137], "A": [22, 22, 22, 22, 45, 45, 57, 57, 57, 57, 79, 79, 79, 79, 109, 109, 168, 168, 217, 217, 217, 217, 263, 263, 442, 442, 442, 442, 605, 605, 605, 605, 618, 618, 983, 983, 1091, 1091, 1091, 1091, 1135, 1135]}, "dispersion_cm-1": {"(ζ, 0, 0)": {"ζ = 0": [0, 0, 0, 32, 32, 40, 48, 56, 62, 67, 70, 71, 79, 88, 96, 117, 161, 190, 217, 217, 217, 236, 242, 254, 440, 440, 443, 444, 604, 605, 605, 607, 617, 618, 983, 983, 1088, 1091, 1092, 1093, 1135, 1160], "ζ = 1/4*": [9, 23, 33, 34, 39, 42, 45, 51, 57, 65, 70, 77, 81, 85, 95, 118, 147, 161, 218, 219, 231, 237, 241, 256, 441, 442, 444, 446, 601, 605, 606, 609, 615, 617, 982, 983, 1090, 1092, 1096, 1100, 1126, 1160], "ζ = 1/2": [-13, 15, 29, 34, 42, 42, 50, 54, 56, 62, 66, 69, 82, 84, 97, 100, 144, 152, 219, 221, 231, 232, 254, 256, 441, 442, 445, 451, 604, 605, 607, 608, 612, 614, 983, 983, 1091, 1092, 1099, 1109, 1117, 1158]}, "(ζ, ζ, 0)": {"ζ = 0": [0, 0, 0, 32, 32, 40, 48, 56, 62, 67, 70, 71, 79, 88, 96, 117, 161, 190, 217, 217, 217, 236, 242, 254, 440, 440, 443, 444, 604, 605, 605, 607, 617, 618, 983, 983, 1088, 1091, 1092, 1093, 1135, 1160], "ζ = 1/3*": [19, 19, 19, 25, 40, 44, 44, 54, 55, 55, 74, 74, 81, 94, 94, 111, 130, 130, 223, 230, 230, 230, 256, 256, 443, 443, 445, 449, 608, 608, 608, 608, 609, 609, 983, 983, 1092, 1092, 1103, 1118, 1118, 1142], "ζ = 1/2": [-13, 15, 29, 34, 42, 42, 50, 54, 56, 62, 66, 69, 82, 84, 97, 100, 144, 152, 219, 221, 231, 232, 254, 256, 441, 442, 445, 451, 604, 605, 607, 608, 612, 614, 983, 983, 1091, 1092, 1099, 1109, 1117, 1158]}, "(0, 0, ζ)": {"ζ = 0": [0, 0, 0, 32, 32, 40, 40, 56, 67, 67, 71, 71, 88, 88, 95, 117, 163, 190, 217, 217, 217, 217, 236, 280, 440, 440, 443, 443, 604, 604, 605, 605, 617, 618, 983, 983, 1088, 1088, 1093, 1093, 1135, 1136], "ζ = 1/4*": [12, 12, 27, 29, 29, 46, 46, 54, 65, 65, 73, 73, 85, 85, 99, 116, 164, 180, 217, 217, 217, 217, 246, 275, 440, 440, 443, 443, 604, 604, 605, 605, 617, 618, 983, 983, 1089, 1089, 1092, 1092, 1135, 1136], "ζ = 1/2": [22, 22, 22, 22, 45, 45, 57, 57, 57, 57, 79, 79, 79, 79, 109, 109, 168, 168, 217, 217, 217, 217, 263, 263, 442, 442, 442, 442, 605, 605, 605, 605, 618, 618, 983, 983, 1091, 1091, 1091, 1091, 1135, 1135]}}, "density_of_states": {"bin_width_cm-1": 100, "percent_of_modes": [36, 7, 14, 0, 10, 0, 14, 0, 0, 5, 6, 8], "percent_imaginary": 0.3}, "mean_frequency_cm-1": null, "zero_point_energy_meV_per_atom": null, "vibrational_entropy_J_per_K_mol_atoms": null, "isochoric_heat_capacity_J_per_K_mol_atoms": null}, "ground_state": {"method": "r²SCAN", "program": "our DFT code", "energy_above_hull_meV_per_atom": 27, "magnetic_order": "none"}, "notes_on_the_results": {"notes": ["There are imaginary modes at 1 of the 4 wavevectors that were calculated. The lowest calculated mode is 13i cm⁻¹ at M. It has 55% of its kinetic energy on Tl, 26% on O and 15% on Na. O moves furthest. So the crystal would probably distort at 0 K, unless zero-point motion prevents it. Heat can make such a structure stable, which harmonic phonons can't show.", "The sums over the modes don't count as values, since they need every mode to be real. With every imaginary mode, which is 0.3% of all, taken as a real one of the same size, the sums over the zone give a mean frequency of 397 cm⁻¹, a zero-point energy of 73.8 meV per atom, and at 298 K an entropy of 30.0 and a heat capacity of 18.0 J/(K·mol of atoms). The lowest gap in the spectrum runs from 119 to 128 cm⁻¹."]}, "run_times": {"this_property": ["Our DFT code, r²SCAN single point (14 atoms, 96 k-points): 18 s on 4 vCPUs (Intel Xeon).", "Our DFT code, r²SCAN single point, 63 runs: from 5 s (14 atoms, 96 k-points) to 30 s (28 atoms, 48 k-points) on 16 vCPUs, summing to 16 min.", "Our DFT code, r²SCAN DFPT permittivity and Born charges with their ground state (14 atoms, 48 k-points, further k-points of its own for the field's response): 8 s on 16 vCPUs (AMD EPYC).", "phonopy, phonon spectrum and thermal properties from given force constants (14 atoms): 9 s on 4 vCPUs (Intel Xeon).", "phonopy, phonon density of states from given force constants (14 atoms): 4 s on 4 vCPUs (Intel Xeon).", "phonopy, phonon dispersion from given force constants (14 atoms): 1 s on 4 vCPUs (Intel Xeon).", "Together these used 4.3 vCPU-hours."]}}